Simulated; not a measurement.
{"formula": "Y3Cu2Zn", "space_group": "P-3m1", "property": "relaxed structure and formation energy", "method": {"name": "r²SCAN", "program": "dft", "known_error": "On alloys and other crystals with few anions or none in our tests, it missed measured formation enthalpies by 0.05 eV per atom and volumes by 1.5% on average. Its competing phases and elements may have used any of our builds. Put on one zero, their energies agreed within 0.13 meV per atom in nine of ten, but about one magnetic run in fifty ended in another state."}, "notes": ["A learned potential took the relaxation's first steps, and DFT finished it. No distortion of lower symmetry was looked for, except any that an order of spins or orbitals brings, so the crystal may be unstable against one.", "The hull is built from a list of measured and predicted phases of these elements, in the same method. Most of those were relaxed by a learned potential and then loosely by DFT, which in a few left the potential's cell as it was.", "In our tests the cohesive energies of 22 transition metals missed by 0.4 eV per atom on average, and a compound carries its elements' errors in proportion.", "The states at the Fermi level are averaged over about 0.1 eV.", "A label such as Y1 counts that element's sites, in the structure's order.", "The formation energy is relative to hcp Y (ferromagnetic in r²SCAN, unlike the real metal; the moments lower that metal by about 40 meV per Y atom), fcc Cu and hcp Zn."], "structure": {"cell": {"a": 4.945, "c": 12.109}, "sites": [["Y", "2c", 0, 0, 0.2456], ["Y", "2d", "1/3", "2/3", 0.079], ["Y", "2d", "1/3", "2/3", 0.5829], ["Cu", "1a", 0, 0, 0], ["Cu", "1b", 0, 0, 0.5], ["Cu", "2d", "1/3", "2/3", 0.8284], ["Zn", "2d", "1/3", "2/3", 0.3296]], "relaxed_in": "r²SCAN", "before_relaxation": {"source": "a calculated one from the Alexandria database", "space_group": "P-3m1", "cell": {"a": 4.975, "c": 12.166}, "sites": [["Y", "2c", 0, 0, 0.2456], ["Y", "2d", "1/3", "2/3", 0.0793], ["Y", "2d", "1/3", "2/3", 0.5829], ["Cu", "1a", 0, 0, 0], ["Cu", "1b", 0, 0, 0.5], ["Cu", "2d", "1/3", "2/3", 0.8277], ["Zn", "2d", "1/3", "2/3", 0.33]]}}, "values": {"formation_energy_eV_per_atom": -0.271, "energy_above_hull_meV_per_atom": 19, "cohesive_energy_eV_per_atom": 3.87, "band_gap_eV": 0.0, "states_at_fermi_level_per_eV_per_atom": 0.59, "unenhanced_sommerfeld_coefficient_mJ_per_K2_per_mol_of_atoms": 1.4, "density_g_per_cm3": 5.95, "volume_Å3_per_atom": 21.37, "magnetic_order": "none", "dimensions_of_bonding": 3, "is_polar": false, "nearest_neighbours_Å": {"Y–Cu": 2.97, "Y–Zn": 3.03}, "neighbours": {"Y1": "5 Cu (1 at 2.97, 3 at 2.99 and 1 at 3.08 Å), 3 Zn at 3.03 Å and 6 Y (3 at 3.50 and 3 at 3.53 Å)", "Y2": "7 Cu (3 at 3.01, 1 at 3.03 and 3 at 3.07 Å), 1 Zn at 3.03 Å and 6 Y (3 at 3.44 and 3 at 3.50 Å)", "Y3": "4 Cu (1 at 2.97 and 3 at 3.03 Å), 4 Zn (3 at 3.04 and 1 at 3.07 Å) and 6 Y (3 at 3.49 and 3 at 3.53 Å)", "Cu1": "8 Y (2 at 2.97 and 6 at 3.01 Å) and 6 Cu at 3.53 Å", "Cu2": "8 Y (6 at 3.03 and 2 at 3.08 Å)", "Cu3": "8 Y at 2.97 to 3.07 Å, 3 Zn at 3.44 Å and 3 Cu at 3.53 Å", "Zn": "8 Y (4 at 3.03, 3 at 3.04 and 1 at 3.07 Å) and 6 Cu (3 at 3.44 and 3 at 3.52 Å)"}, "lowest_mixture_of_other_formulas": [{"formula": "YCu", "space_group": "Pnma", "share_of_atoms": 0.667, "formation_energy_eV_per_atom": -0.242, "structure_is_from": "the Materials Project"}, {"formula": "YZn", "space_group": "Pm-3m", "share_of_atoms": 0.333, "formation_energy_eV_per_atom": -0.385, "structure_is_from": "the Materials Project"}], "energy_above_that_mixture_meV_per_atom": 19}, "notes_on_the_results": {"notes": ["Another structure of this formula, one from Alexandria in space group P4/mmm, lies 5 meV per atom below the crystal. That structure has a formation energy of −0.277 eV per atom and 21.3 Å³ per atom, and is listed with 6 atoms in its primitive cell. On its own mesh of k-points, that structure's gap is zero in r²SCAN.", "No lower state came from starting with parallel or opposed spins."]}, "run_times": {"relaxation_and_ground_state": ["The learned potential PET-MAD, first guess at the structure, which DFT may not use (12 atoms): 14 s on 4 vCPUs (AMD EPYC).", "r²SCAN single point, 12 runs (12 atoms): from 7 s (50 k-points, spin-polarised) to 20 s (144 k-points, spin-polarised, light settings) on 4 vCPUs (AMD EPYC), summing to 2.6 min.", "r²SCAN relaxation (12 atoms, 144 k-points, 5 steps): 8 s on 16 vCPUs (Intel Xeon).", "r²SCAN single point with band energies (12 atoms, 243 k-points, bands at 110 k-points): 20 s on 16 vCPUs (Intel Xeon).", "Together these used 19 vCPU-minutes."]}}